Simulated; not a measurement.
{"formula": "KNa2TaO4", "space_group": "I-42m", "property": "effective masses", "method": {"name": "r²SCAN without spin–orbit coupling or phonons, as the bare bands' conductivity masses, averaged over each edge's carriers at 300 K", "program": "The DFT code and BoltzTraP2 26.3.1", "known_error": "We have no test on bands as narrow as its holes', whose masses depend strongly on the functional, and whose real carriers often hop as small polarons, while in our tests the electrons' masses of 12 semiconductors were 8% off HSE06's."}, "notes": ["A carrier's mass is the harmonic mean over directions.", "The distance to the next band is the least at one k-point, among the states within 0.1 eV of the edge.", "Coordinates of k are in the reciprocal axes of the conventional cell.", "The remaining notes are on the crystal's structure and ground state.", "In a wide-gap oxide of Ti, V, Nb, Ta, Mo or W, the gap in r²SCAN is typically 0 to 15% below the measured edge of absorption, by our tests."], "structure": {"cell": {"a": 5.856, "c": 7.474}, "sites": [["K", "2a", 0, 0, 0], ["Na", "4d", 0, 0.5, 0.25], ["Ta", "2b", 0, 0, 0.5], ["O", "8i", 0.1852, 0.1852, 0.3598]], "relaxed_in": "r²SCAN", "starting_structure": "a calculated one from the Alexandria database"}, "values": {"electron_mass_mₑ": 0.6, "electron_masses_by_direction_mₑ": {"in the ab plane": 0.58, "along c": 0.64}, "electron_density_of_states_mass_mₑ": 0.6, "effective_density_of_conduction_states_at_300_K_per_cm3": 1.2e+19, "conduction_bottom_at": "Γ", "distance_to_the_next_conduction_band_eV": 2.15, "hole_mass_mₑ": 7.2, "hole_masses_by_direction_mₑ": {"in the ab plane": 8.5, "along c": 5.5}, "hole_density_of_states_mass_mₑ": 16, "effective_density_of_valence_states_at_300_K_per_cm3": 1.7e+21, "valence_top_at": "zone-boundary point k = (0, 0, 1)", "distance_to_the_next_valence_band_eV": 0.0}, "ground_state": {"method": "r²SCAN", "program": "dft", "energy_above_hull_meV_per_atom": 39, "magnetic_order": "none"}, "notes_on_the_results": {"notes": ["Two bands meet at the valence top, to within 5 meV."]}, "run_times": {"this_property": ["r²SCAN single point with band energies, 3 runs (8 atoms, 75 k-points): from 6 s (bands at 1 k-point) to 18 s (bands at 102 k-points) on 4 vCPUs (Intel Xeon), summing to 34 s.", "r²SCAN single point with band energies, 3 runs (8 atoms, 75 k-points): from 9 s to 13 s (both of those: bands at 320 k-points) on 16 vCPUs (Intel Xeon), summing to 34 s.", "BoltzTraP2, band interpolation and Boltzmann transport (8 atoms, 7 bands, 352 irreducible k-points): 7 s on 4 vCPUs (Intel Xeon).", "Together these used 12 vCPU-minutes."]}}